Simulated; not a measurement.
{"formula": "Sb2AsSe", "space_group": "Cm", "property": "surface energy and work function", "of": {"face": "(2 0 1)", "terminations": ["Sb, with Sb at 0.40 Å and As at 1.66 Å beneath it as cut", "Se, with As at 0.12 Å beneath it as cut"]}, "method": {"name": "r²SCAN+rVV10 on a slab", "program": "dft", "known_error": "In our r²SCAN tests, work functions were 0.2 eV too low on average and up to 0.7 (37 faces of 16 crystals), and five elements' mean surface energies within 21% of measurement; compounds' are untested."}, "notes": ["The surface stress is rough: in our test on one face of a metal, it went from 0.8 to 1.9 N/m with the mesh and the thickness.", "Layers, chains or molecules can stay where the learned potential left them, with forces under the limit, so the outer atoms' moves are unsure.", "The slab's two sides differ, so its energy and stress are their means, and any pair of numbers is in the order of the terminations.", "The slab is bare and stoichiometric. A learned potential (PET-OMat) chose its cut and starting positions, from which r²SCAN+rVV10 relaxed it, with its middle held. A reconstruction may have been missed, and no other thickness was tried.", "The values leave out spin–orbit coupling."], "caution": "Some of these results are doubtful; see the notes after them.", "values": {"mean_surface_energy_J_per_m2": 0.24, "work_function_eV": [4.21, 4.89], "mean_tensile_surface_stress_averaged_over_directions_N_per_m": -0.1, "outer_atoms_move_out_from_slab_middle_A": [{"Sb": 0.28}, {"Se": 0.15}]}, "structure": {"cell": {"a": 11.956, "b": 3.894, "c": 4.493, "beta": 94.84}, "sites": [["Sb", "2a", 0, 0, 0], ["Sb", "2a", 0.2555, 0, 0.3739], ["As", "2a", 0.4813, 0, 0.4033], ["Se", "2a", 0.7648, 0, 0.8702]], "relaxed_in": "r²SCAN+rVV10", "starting_structure": "a calculated one from the Alexandria database", "slab": {"atoms": 20, "thickness_A": 17.2, "surface_cell": {"a": 3.89, "b": 8.02, "gamma": 75.9}}}, "ground_state": {"method": "r²SCAN+rVV10", "program": "dft", "energy_above_hull_meV_per_atom": 118, "magnetic_order": "none"}, "notes_on_the_results": {"notes": ["Relaxing forms new Sb–Sb bonds of 2.83 Å.", "It moves Sb atoms by up to 1.1 Å, so the values are of a face that has rearranged, and may no longer end as it was cut.", "The cut breaks 9.9 Sb–Se (2.82 to 2.99 Å) bonds per nm², besides 6.6 Sb–As (3.31 Å) contacts, for the two new faces together."]}, "run_times": {"this_property": ["The learned potential PET-OMat, first guess at the structure, which DFT may not use (4 atoms): 8 s on 4 vCPUs (Intel Xeon).", "The learned potential PET-OMat, screening and relaxations of candidate slabs, 3 runs (at most 112 atoms): from 36 s (1 face) to 2.5 min (14 faces) on 16 vCPUs, summing to 4.3 min.", "r²SCAN+rVV10 relaxation in a fixed cell, 4 runs (cell with vacuum): from 17 s (12 atoms, 90 k-points, 6 steps) to 3.0 min (32 atoms, 30 k-points, 8 steps) on 16 vCPUs, summing to 6.0 min.", "r²SCAN+rVV10 single point, 7 runs: from 16 s (4 atoms, 1,862 k-points) to 2.8 min (32 atoms, 63 k-points, cell with vacuum) on 16 vCPUs, summing to 7.8 min.", "Together these used 4.8 vCPU-hours.", "These runs were for 4 cuts of its faces together."]}}